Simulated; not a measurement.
{"formula": "MnSbS3", "space_group": "Pnma", "property": "magnetic ground state among collinear orders", "method": {"name": "r²SCAN+rVV10", "program": "dft", "known_error": "On metals of V to Ni other than oxides and halides in our tests, it told rightly whether a magnet has a net moment or is an antiferromagnet in 82 of 96, made strong magnets' net moments 14% too large on average, and gave moments to 13 of 22 that have no magnetic order. Its competing phases and elements may have used one too. Put on one zero, their energies agreed within 0.13 meV per atom in nine of ten, but about one magnetic run in fifty ended in another state."}, "notes": ["The moments are spins alone, and a site's is that within a sphere whose radius is about 0.4 of its atom's shortest bond.", "A label such as S2 counts that element's sites, in the structure's order.", "The values with spin–orbit coupling rest on a further run, with no atom moved and the spins started along c. All the others leave it out.", "r²SCAN+rVV10 can give a metal moments that are too large, or that the real one lacks, and can choose the wrong order."], "caution": "Some of these results are doubtful; see the notes after them.", "values": {"magnetic_order": "antiferromagnetic", "kind_of_order_is_decided_in_this_method": true, "net_moment_μB_per_formula_unit": 0.0, "site_moments_μB": {"Mn": [3.54, -3.54], "S2": [0.05, -0.05], "S3": [0.03, -0.03]}, "with_spin_orbit": {"sizes_of_spin_moments_μB": {"Mn": 3.54}}, "without_it_on_the_same_k_points": {"sizes_of_spin_moments_μB": {"Mn": 3.54}}, "list_of_orders": [{"order": "spins opposed in all of the Mn–Mn pairs at 3.42 Å, all at 6.51 Å and 2/3 at 6.83 Å", "energy_meV_per_magnetic_atom": -7.2}, {"order": "the ground state's order (spins opposed in all of the Mn–Mn pairs at 3.42 Å, none at 6.51 Å and half at 6.83 Å)", "energy_meV_per_magnetic_atom": -4.5}, {"order": "parallel spins", "energy_meV_per_magnetic_atom": 0}, {"order": "spins opposed in all of the Mn–Mn pairs at 3.42 Å, all at 6.51 Å and 1/3 at 6.83 Å", "energy_meV_per_magnetic_atom": 17.3}]}, "structure": {"cell": {"a": 8.684, "b": 3.737, "c": 12.821}, "sites": [["Mn", "4c", 0.1448, 0.25, 0.0432], ["Sb", "4c", 0.0223, 0.25, 0.6474], ["S", "4c", 0.1661, 0.25, 0.4785], ["S", "4c", 0.2878, 0.25, 0.2008], ["S", "4c", 0.5065, 0.25, 0.6076]], "relaxed_in": "r²SCAN+rVV10", "starting_structure": "a calculated one from the Alexandria database"}, "ground_state": {"method": "r²SCAN+rVV10", "program": "dft", "energy_above_hull_meV_per_atom": 6}, "notes_on_the_results": {"notes": ["By their coarse meshes of k-points, the list's energies can be several meV off.", "Spins are opposed in all of the Mn–Mn pairs at 3.32 Å and in none at 3.74 Å.", "This is the lowest state found from 11 collinear starts. The list's distances and energies, per Mn, are from rougher runs with fewer k-points, on the structure relaxed from parallel spins. With the two compared states relaxed and with the full k-points, this state lies 23 meV per Mn below parallel spins. The order that is lowest in the list ends 2.0 meV per Mn above this one. The list leaves out further states, from +17.5 up.", "This order ends lower than in the list, after a relaxation that strains the crystal by up to 1.2% and shifts atoms by up to 0.07 Å.", "The ground state's bands, in r²SCAN+rVV10, touch or overlap only slightly, and that functional can close a real gap."]}}